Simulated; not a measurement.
{"formula": "Ag4As", "space_group": "I4/m", "property": "relaxed structure and formation energy", "method": {"name": "r²SCAN", "program": "dft", "known_error": "On compounds other than oxides and halides in our tests, it missed measured formation enthalpies by 0.06 eV per atom and volumes by 1.6% on average. Its competing phases and elements may have used any of our builds. Put on one zero, their energies agreed within 0.13 meV per atom in nine of ten, but about one magnetic run in fifty ended in another state."}, "notes": ["A learned potential took the relaxation's first steps, and DFT finished it. No distortion of lower symmetry was looked for, except any that an order of spins or orbitals brings, so the crystal may be unstable against one.", "The hull is built from a list of measured and predicted phases of these elements, in the same method. Most of those were relaxed by a learned potential and then loosely by DFT, which in a few left the potential's cell as it was.", "In our tests the cohesive energies of 22 transition metals missed by 0.4 eV per atom on average, and a compound carries its elements' errors in proportion.", "The states at the Fermi level are averaged over about 0.1 eV.", "The formation energy is relative to fcc Ag and black As (not its usual form).", "Our list of phases has no other structure of this formula, so none was compared."], "structure": {"cell": {"a": 6.547, "c": 4.124}, "sites": [["Ag", "8h", 0.197, 0.3973, 0], ["As", "2a", 0, 0, 0]], "relaxed_in": "r²SCAN", "before_relaxation": {"source": "a calculated one from the Alexandria database", "space_group": "I4/m", "cell": {"a": 6.56, "c": 4.227}, "sites": [["Ag", "8h", 0.197, 0.3951, 0], ["As", "2a", 0, 0, 0]]}}, "values": {"formation_energy_eV_per_atom": 0.088, "energy_above_hull_meV_per_atom": 88, "cohesive_energy_eV_per_atom": 2.78, "band_gap_eV": 0.0, "states_at_fermi_level_per_eV_per_atom": 0.34, "unenhanced_sommerfeld_coefficient_mJ_per_K2_per_mol_of_atoms": 0.8, "density_g_per_cm3": 9.52, "volume_Å3_per_atom": 17.67, "magnetic_order": "none", "dimensions_of_bonding": 3, "is_polar": false, "nearest_neighbours_Å": {"Ag–As": 2.9}, "neighbours": {"Ag": "3 As (1 at 2.90 and 2 at 2.94 Å) and 9 Ag (7 at 2.91 and 2 at 2.96 Å)", "As": "12 Ag (4 at 2.90 and 8 at 2.94 Å) [AsAg₁₂ cuboctahedron]"}, "lowest_mixture_of_other_formulas": [{"formula": "Ag", "share_of_atoms": 0.8}, {"formula": "As", "share_of_atoms": 0.2}], "energy_above_that_mixture_meV_per_atom": 88}, "notes_on_the_results": {"notes": ["Through its 3 As, Ag shares edges with 5 Ag, and corners with 23 Ag (Ag–As–Ag 60 to 180°).", "No lower state came from starting with parallel or opposed spins."]}, "run_times": {"relaxation_and_ground_state": ["The learned potential PET-MAD, first guess at the structure, which DFT may not use (5 atoms): 10 s on 4 vCPUs (AMD EPYC).", "r²SCAN single point, 7 runs: from 5 s (5 atoms, 360 k-points, light settings) to 13 s (10 atoms, 180 k-points, spin-polarised, light settings) on 4 vCPUs (AMD EPYC), summing to 60 s.", "r²SCAN single point, 2 runs (10 atoms, 180 k-points, spin-polarised, light settings): 6 to 12 s each on 16 vCPUs (AMD EPYC).", "r²SCAN relaxation (5 atoms, 384 k-points, 4 steps): 10 s on 4 vCPUs (AMD EPYC).", "r²SCAN relaxation (5 atoms, 1,215 k-points, 5 steps): 7 s on 16 vCPUs (AMD EPYC).", "r²SCAN single point with band energies (5 atoms, 500 k-points, bands at 366 k-points): 13 s on 4 vCPUs (AMD EPYC).", "Together these used 13 vCPU-minutes."]}}